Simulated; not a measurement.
{"formula": "PtO2", "space_group": "Pnnm", "property": "point defect", "of": {"defect": "interstitial Cu"}, "method": {"name": "HSE06 supercell at one k-point, with the atoms held where r²SCAN left them after a search in PBEsol, and corrected for its size", "program": "VASP 6.6.1, with our DFT code for the band gap and the permittivities, and pydefect 0.10.1 for the correction", "known_error": "This sort of defect wasn't checked systematically, but donors' levels deeper than 0.1 eV were 0.3 eV from measured ones on average, and anion vacancies' 0.5 eV."}, "notes": ["Charges from +3 to −1 were calculated, in a supercell of 78 atoms whose images lie 9.6 Å apart. There, at one mean-value k-point, away from Γ, VASP relaxed 18 defect structures with PBEsol, and then, with r²SCAN, the best at each charge that the defect held. A relaxation stops, often at its first step in the second functional, once it is predicted to gain under 4 meV more in the first or 8 meV in the second, and that gain is counted. One that runs out of steps may have up to 50 meV left. The size correction (after Kumagai and Oba) uses a static permittivity of 14.7 to 15.2 by axis.", "VASP then ran HSE06 on four of the defect's structures and on the perfect cell, with the atoms held. Those are the states that were stable in r²SCAN or might become so, and the hybrid hasn't tested any other charge. The valence-band top is the perfect cell's highest level, moved by r²SCAN's step from its k-point to the true top, and the gap of 2.0 eV is HSE06's by our DFT code. These values leave out spin–orbit coupling, which hardly changes the ground state's gap.", "Each charge's spin was chosen in PBEsol, at a k-point that splits degenerate levels, so a higher one may be the true one. Only the nearest neighbours are listed, so longer bonds may be left out.", "The remaining notes are on the crystal's structure and ground state.", "The measured crystal that matches it was made under high pressure, and may be only metastable at normal pressure."], "caution": "Some of these results are doubtful; see the notes after them.", "structure": {"cell": {"a": 4.53, "b": 4.51, "c": 3.147}, "sites": [["Pt", "2a", 0, 0, 0], ["O", "4g", 0.2621, 0.3578, 0]], "relaxed_in": "r²SCAN", "starting_structure": "a measured one from the Crystallography Open Database"}, "values": {"host_band_gap_eV": 2.04, "stable_charges": [2, 1, 0], "further_charges_may_be_stable": true, "transition_levels": [{"charges": "+2/+1", "above_valence_band_eV": 1.28, "below_conduction_band_eV": 0.76}, {"charges": "+1/0", "above_valence_band_eV": null, "below_conduction_band_eV": null}]}, "ground_state": {"method": "r²SCAN", "program": "our DFT code", "energy_above_hull_meV_per_atom": 0, "magnetic_order": "none"}, "notes_on_the_results": {"notes": ["A carrier is widely spread in the hybrid. In so small a cell its exchange with itself and the size correction then make its level too deep, so that isn't settled.", "A charge of −1 isn't counted, since its last carriers are probably the band's own, which only so small a cell holds near the defect.", "As the Fermi level rises through the gap, the defect's charge seems to go from +2 to +1, then 0, then −1. (+2/+1) lies 1.28 eV above the valence-band top and 0.76 eV below the conduction-band bottom. (+1/0) isn't settled, and came out 1.68 eV above the valence-band top and 0.36 eV below the conduction-band bottom. (0/−1) isn't settled, and came out 2.04 eV above the valence-band top and 0.00 eV below the conduction-band bottom.", "Counting from the valence-band top, the study from r²SCAN's energies, in the same gap, has (+2/+1) at 1.05 eV; (+1/0) at 1.89 eV.", "At a charge of +1, it has 6 O at 1.93 to 2.13 Å. At a charge of 0, with one unpaired electron and 31% of the atoms' spin on one Cu and two Pt, it has 6 O at 1.94 to 2.14 Å. At a charge of +2, with one unpaired electron and 71% of the atoms' spin on one Cu, it has 6 O at 1.89 to 2.13 Å. At a charge of −1, it has 6 O at 1.93 to 2.15 Å.", "At a charge of 0 and −1 a carrier has a wide orbital, which in so small a cell gains up to 0.16 eV too much by exchange with itself, so it may be bound that much less.", "Where Cu has a partly filled d or f shell, its levels are less sure, since its structures and spins are r²SCAN's, and a hybrid too can misplace such a shell. This method has missed carriers that trap themselves on low-spin Co in its oxides, so it may miss one on Pt here, and a level near a band edge may in truth be deeper.", "The remaining notes are on the crystal's structure and ground state.", "In our tests on compounds of Rh, Ir, Pd, Pt or Au with oxygen or a halogen, so narrow a gap in r²SCAN was typically 45 to 65% narrower than HSE06's, which may itself be too wide."]}, "run_times": {"this_property": ["Our DFT code, r²SCAN single point (6 atoms, 175 k-points): 6 s on 4 vCPUs (AMD EPYC).", "Our DFT code, HSE06 single point with band energies (6 atoms, 250 k-points, bands at 10 k-points): 53 s on 16 vCPUs (AMD EPYC).", "Our DFT code, r²SCAN single point with band energies (6 atoms, 441 k-points, bands at 4 k-points): 6 s on 4 vCPUs (AMD EPYC).", "Our DFT code, r²SCAN DFPT Γ-point phonons, permittivity and Born charges with their ground state (6 atoms, 350 k-points, further k-points of its own for the field's response): 16 s on 16 vCPUs (AMD EPYC).", "pydefect, finite-size charge corrections, 23 runs: 2 to 3 s each on 4 vCPUs, summing to 59 s.", "Its runs, timed or not, include those on the perfect crystal, and the semilocal search for the defect's structures."]}}